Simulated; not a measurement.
{"formula": "ScTiP", "space_group": "Pnma", "property": "altermagnetism and spin splitting", "method": {"name": "r²SCAN", "program": "dft", "known_error": "Its classing of a given order agreed with a second analysis for all 137 antiferromagnets in our tests, so it is as sure as the calculated order and structure."}, "notes": ["The remaining notes are on the crystal's structure and ground state.", "r²SCAN can give a metal moments that are too large, or that the real one lacks, and can choose the wrong order."], "caution": "The crystal's structure or ground state is in some doubt; see the notes after the results.", "structure": {"cell": {"a": 6.789, "b": 3.655, "c": 8.06}, "sites": [["Sc", "4c", 0.0427, 0.25, 0.1646], ["Ti", "4c", 0.1284, 0.25, 0.5559], ["P", "4c", 0.2544, 0.25, 0.8602]], "relaxed_in": "r²SCAN", "starting_structure": "a calculated one from the Open Quantum Materials Database"}, "values": {"is_altermagnet": false, "largest_spin_moment_within_a_sphere_μB": 0.67, "best_other_order_less_best_altermagnet_meV_per_magnetic_atom": -6.1}, "ground_state": {"method": "r²SCAN", "program": "dft", "energy_above_hull_meV_per_atom": 24, "magnetic_order": "antiferromagnetic"}, "notes_on_the_results": {"notes": ["In the calculated order, spins are parallel out to 3.65 Å, and opposed in half of the Ti–Ti pairs at 4.62 Å and in half at 4.72 Å. The real crystal's pattern can be another.", "It isn't an altermagnet, since a translation takes one spin's atoms to the other's, which makes the two spins' bands the same at every k-point. Of the orders that were searched, the best altermagnet lies 6.1 meV per Ti higher. That compares the best order of each sort on the structure and k-points of the search's rougher runs, and so leaves out what each gains by relaxing.", "The remaining notes are on the crystal's structure and ground state.", "The crystal lies 24 meV per atom above another structure of this formula, one from Alexandria in space group P4/nmm."]}}